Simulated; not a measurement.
{"formula": "Ni3CoSe4", "space_group": "P-43m", "property": "relaxed structure and formation energy", "method": {"name": "r²SCAN", "program": "dft", "known_error": "On magnetic metals in our tests, it missed measured formation enthalpies by 0.08 eV per atom and volumes by 2% on average. Its competing phases and elements may have used any of our builds. Put on one zero, their energies agreed within 0.13 meV per atom in nine of ten, but about one magnetic run in fifty ended in another state."}, "notes": ["A learned potential took the relaxation's first steps, and DFT finished it. No distortion of lower symmetry was looked for, except any that an order of spins or orbitals brings, so the crystal may be unstable against one.", "The hull is built from a list of measured and predicted phases of these elements, in the same method. Most of those were relaxed by a learned potential and then loosely by DFT, which in a few left the potential's cell as it was.", "In our tests the cohesive energies of 22 transition metals missed by 0.4 eV per atom on average, and a compound carries its elements' errors in proportion.", "The states at the Fermi level are averaged over about 0.1 eV.", "The formation energy is relative to ferromagnetic fcc Ni, ferromagnetic fcc Co (lower in r²SCAN than its usual form) and trigonal Se.", "Our list of phases has no other structure of this formula, so none was compared.", "Without a U, r²SCAN can turn an insulating sulfide or selenide with moments into a metal, as r²SCAN did GaV₄S₈ in our tests, though most such metals had no gap in HSE06 either.", "r²SCAN can give a metal moments that are too large, or that the real one lacks, and can choose the wrong order."], "structure": {"cell": {"a": 5.302}, "sites": [["Ni", "3c", 0, 0.5, 0.5], ["Co", "1b", 0.5, 0.5, 0.5], ["Se", "4e", 0.2463, 0.2463, 0.2463]], "relaxed_in": "r²SCAN", "before_relaxation": {"source": "a calculated one from the Alexandria database", "space_group": "P-43m", "cell": {"a": 5.344}, "sites": [["Ni", "3c", 0, 0.5, 0.5], ["Co", "1b", 0.5, 0.5, 0.5], ["Se", "4e", 0.2463, 0.2463, 0.2463]]}}, "values": {"formation_energy_eV_per_atom": -0.29, "energy_above_hull_meV_per_atom": 49, "cohesive_energy_eV_per_atom": 3.89, "band_gap_eV": 0.0, "states_at_fermi_level_per_eV_per_atom": 0.63, "unenhanced_sommerfeld_coefficient_mJ_per_K2_per_mol_of_atoms": 1.49, "density_g_per_cm3": 6.14, "volume_Å3_per_atom": 18.63, "magnetic_order": "ferromagnetic", "kind_of_order_is_decided_in_this_method": true, "net_moment_μB_per_formula_unit": 1.51, "dimensions_of_bonding": 3, "is_polar": false, "nearest_neighbours_Å": {"Ni–Se": 2.31, "Co–Se": 2.33}, "neighbours": {"Ni": "4 Se at 2.31 Å and 2 Co at 2.65 Å [NiSe₄ tetrahedron]", "Co": "4 Se at 2.33 Å and 6 Ni at 2.65 Å [CoSe₄ tetrahedron]", "Se": "3 Ni at 2.31 Å and 1 Co at 2.33 Å"}, "shortest_distances_of_other_pairs_Å": {"Ni–Ni": 3.75}, "lowest_mixture_of_other_formulas": [{"formula": "NiSe", "space_group": "P6_3/mmc", "share_of_atoms": 0.556, "formation_energy_eV_per_atom": -0.348, "structure_is_from": "the Materials Project"}, {"formula": "Ni3Co3Se8", "space_group": "R-3m", "share_of_atoms": 0.389, "formation_energy_eV_per_atom": -0.373, "structure_is_from": "Alexandria"}, {"formula": "Co3Ni", "space_group": "P6_3/mmc", "share_of_atoms": 0.056, "formation_energy_eV_per_atom": -0.021, "structure_is_from": "the Materials Project"}], "energy_above_that_mixture_meV_per_atom": 49}, "notes_on_the_results": {"notes": ["Through its 4 Se, Ni shares edges with 2 Co, and corners with 8 Ni (Ni–Se–Ni 109°). Through its 4 Se, Co shares edges with 6 Ni."]}, "run_times": {"relaxation_and_ground_state": ["The learned potential PET-OMat, first guess at the structure, which DFT may not use (8 atoms): 10 s on 4 vCPUs (AMD EPYC).", "r²SCAN single point, 22 runs: from 8 s (8 atoms, 256 k-points, light settings) to 54 s (16 atoms, 128 k-points, spin-polarised, light settings) on 4 vCPUs (AMD EPYC), summing to 7.9 min.", "r²SCAN single point, 7 runs (spin-polarised): from 13 s (16 atoms, 128 k-points, light settings) to 60 s (32 atoms, 256 k-points) on 16 vCPUs, summing to 3.9 min.", "r²SCAN relaxation (8 atoms, 256 k-points, spin-polarised, 5 steps): 25 s on 4 vCPUs (AMD EPYC).", "r²SCAN relaxation, 2 runs (16 atoms, 128 k-points, spin-polarised, 4 steps): 31 to 32 s each on 16 vCPUs (AMD EPYC).", "r²SCAN single point (8 atoms, 256 k-points, spin-polarised, light settings): 2.6 min on 4 vCPUs (AMD EPYC).", "r²SCAN single point with band energies (8 atoms, 1,024 k-points, bands at 68 k-points, spin-polarised): 19 s on 16 vCPUs (AMD EPYC).", "Together these used 2.1 vCPU-hours."]}}